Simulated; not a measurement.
{"formula": "Y2RhGa6", "space_group": "P-3m1", "property": "electric field gradients and quadrupole couplings", "method": {"name": "r²SCAN", "program": "dft", "known_error": "In our tests on 74 crystals, 83 quadrupole couplings of various elements lay typically 10% from the measured ones, and within 25% four times in five, though small ones can be far off."}, "notes": ["The gradients are for atoms at rest. Vzz is the tensor's principal value of largest size. A coupling is the size of eQVzz/h, for the isotope's tabulated quadrupole moment Q (Stone, IAEA, INDC(NDS)-0833, 2021)."], "caution": "Some of these results are doubtful; see the notes after them.", "values": {"sites": {"Y": {"Vzz_1e21_V_per_m2": 4.98, "asymmetry": 0.0}, "Rh": {"Vzz_1e21_V_per_m2": -0.64, "asymmetry": 0.0}, "Ga": {"Vzz_1e21_V_per_m2": -4.5, "asymmetry": 0.71, "Vzz_axis": "at 35° to its shortest bond (to Rh)", "isotope": "69Ga", "quadrupole_coupling_size_MHz": 18.6, "highest_NQR_line_MHz": 10.1}}}, "structure": {"cell": {"a": 5.765, "c": 5.7}, "sites": [["Y", "2d", "1/3", "2/3", 0.1476], ["Rh", "1a", 0, 0, 0], ["Ga", "6i", 0.1752, 0.8248, 0.6791]], "relaxed_in": "r²SCAN", "starting_structure": "a calculated one from the Alexandria database"}, "ground_state": {"method": "r²SCAN", "program": "dft", "energy_above_hull_meV_per_atom": 102, "magnetic_order": "none"}, "notes_on_the_results": {"notes": ["By Löwdin's projections, Ga's p orbital along the axis of Vzz holds 0.79 electrons, and the two across it 0.69 each on average. These counts move charge from anions to cations, so they compare only between sites with like neighbours, and to about 0.03 electron. In our tests an imbalance of under 0.2 electron followed the gradient poorly.", "At Y and Rh, a coarser mesh of k-points may change the gradient by up to a quarter, or by 0.04 × 10²¹ V/m² where it is small."]}, "run_times": {"this_property": ["r²SCAN single point with electric field gradients, 2 runs (9 atoms): 11 s (11×11×11 k-mesh) and 20 s (2,940 k-points) on 16 vCPUs (AMD EPYC).", "r²SCAN single point (9 atoms, 675 k-points): 19 s on 4 vCPUs (AMD EPYC).", "Together these used 9.5 vCPU-minutes."]}}